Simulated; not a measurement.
{"material": "amorphous Be₀.₇Hf₀.₃O₁.₃ on InGaAs₂", "family": "amorphous insulators on silicon, germanium and other cubic channels", "design": {"channel": "InGaAs2", "host": "Be", "guest": "Hf", "share": 0.3, "nitrogen": 0}, "what": "band alignment of amorphous Be₀.₇Hf₀.₃O₁.₃ and InGaAs₂(001), as the mean of 10 stacks", "method": "A stack is periodic, with two abrupt interfaces on InGaAs₂(001), and has no native oxide, interlayer, hydrogen or fixed charge. Both of the channel's faces end in Ga and In. The insulator has just enough extra anions to take the electrons of the faces' cut bonds. The channel is an unstrained, ordered cell of eight atoms, and not a random alloy. The insulator was melted and quenched between the faces by the learned potential PET-MAD, with every mass set to 25 u, under restraints that keep the channel whole, its back bonds free of anions, the anions apart and the film unpolarised. Then r²SCAN relaxed it for up to about eight steps at one k-point, with the channel's inner planes held, and lined up the two sides by the potentials at their atoms. The insulator's edges are medians over 6 cells of the glass alone, which PET-MAD quenched and r²SCAN relaxed. They are from PBE0 with 1/ε∞ of exact exchange, in one snapshot of PET-MAD's zero-point and 300 K vibrations. The channel's edges are HSE06's at r²SCAN's lattice, with the valence edge raised as spin–orbit coupling raises r²SCAN's. The code is our DFT code, but for the channel's lattice and spin–orbit shift and the glass's ε∞, which are VASP's. The optical permittivity is from r²SCAN in VASP.", "check_against_measurements": {"summary": "This method failed its check, against internal photoemission from one group on 12 channels and photoemission from seven groups on silicon. Between channels, a change in the insulator's conduction edge over the channel's valence edge was 0.68 eV off (root mean square), where 0.5 was allowed and predicting no change gives 0.70. A change of insulator was 0.69 eV off for electrons, against 0.64, and 0.87 for holes, against 0.92. Without silica, both were about twice as far off as predicting no change. Against internal photoemission, the conduction edges of insulators other than silica lay 0.5 eV too low on silicon, on average, and 0.5 eV too high on germanium. Barriers for holes were 0.7 eV too high on average, and Al₂O₃'s and HfO₂'s on silicon 0.9 to 2.3 eV too high. Nine of the alloy channels weren't compared, SiGe among them. The channel's gap, which the barrier for electrons subtracts, is unchecked, as are the density, the permittivity and the bonds.", "properties": {}}, "caveats": ["The potential feels no long-range field, and it sets where the ions near the interface end up, and so the interface's dipole. Melting eight pairs again in r²SCAN moved their mean barriers by up to 0.7 eV, and the standard errors leave that out.", "A stack has a gap if r²SCAN gives it over 0.3 eV at its one k-point. The others are averaged in, and the mean is unsound if they are the majority.", "By our own rule, a cell is partly crystallised if its cations' strongest Bragg peak is over half a perfect crystal's. Glassy ones have 0.15 to 0.4 of it, and some lie between.", "The hybrid's gaps of these glasses can miss those of real films by about 2 eV either way. Silica's is 9.9 eV against a measured 8.9 (Afanas'ev and Stesmans, 2000)."], "percent_of_stacks_with_a_gap": 100.0, "channel_gap_ev": 0.52, "values": {"electron_barrier_ev": 3.339, "hole_barrier_ev": 3.252, "insulator_gap_ev": 7.111, "density_g_cm3": 5.58, "optical_permittivity": 3.294}, "standard_errors_of_sampling": {"electron_barrier_ev": 0.122, "hole_barrier_ev": 0.124, "insulator_gap_ev": 0.087, "density_g_cm3": 0.08, "optical_permittivity": 0.04}, "standard_deviation_between_stacks_ev": 0.351, "with_the_glass_edges_from": {"r2scan": {"electron_barrier_ev": 2.641, "hole_barrier_ev": 1.833}, "hse06": {"electron_barrier_ev": 2.953, "hole_barrier_ev": 2.624}, "dielectric_dependent_pbe0_at_rest": {"electron_barrier_ev": 3.491, "hole_barrier_ev": 3.373}}, "partly_crystallised_but_counted_with_the_rest": {"stacks": "0 of 10", "cells_of_the_glass": "0 of 6"}, "definitions": "The barrier for holes is the channel's valence edge less the insulator's, and that for electrons is the insulator's conduction edge less the channel's. By our own rule, the glass's valence edge passes over one filled level for every 20 anions, which in oxides usually puts it 0.2 to 0.7 eV under the highest, and with nitrogen can put it further. Its conduction edge passes over up to as many empty levels that are spread over fewer than ten atoms.", "run_times": ["r²SCAN and HSE06 on the channel's crystal in our DFT code (8 atoms): 279 s on 16 vCPUs (AMD EPYC).", "melt, quench and vibrations of the glass with PET-MAD, 6 runs (124 atoms): 1,548 to 3,564 s each on 4 vCPUs (AMD EPYC, Intel Xeon).", "r²SCAN relaxation of the glass in our DFT code, 6 runs (124 atoms): 141 to 421 s each on 16 vCPUs (AMD EPYC, Intel Xeon).", "levels of the glass in our DFT code, once with HSE06 and twice with dielectric-dependent PBE0, 6 runs (124 atoms): 295 to 444 s each on 16 vCPUs (AMD EPYC).", "melt and quench of the insulator on the channel with PET-MAD, 10 runs (275 atoms): 703 to 1,201 s each on 16 vCPUs (AMD EPYC, Intel Xeon).", "r²SCAN relaxation of the stack in our DFT code, 10 runs (275 atoms): 259 to 824 s each on 16 vCPUs (AMD EPYC, Intel Xeon)."]}